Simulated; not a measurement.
{"formula": "Y2Rh3Pt", "space_group": "R-3m", "property": "orbital make-up of the electronic states", "method": {"name": "r²SCAN, with Löwdin's projections of the states", "program": "our DFT code", "known_error": "In our tests on 61 crystals, our DFT code and VASP agreed within 0.05 eV on a centre and 1 point on a share nine times in ten, but another choice of orbitals often changes a share by 10 to 60% of itself, and typically moves a centre by 0.1 eV, or by 0.3 for an early metal's d and 0.7 for a metal's p."}, "notes": ["Our DFT code projects the states on free atoms' orbitals, made orthogonal by Löwdin's method, and our own script averages over energy, so counts and shares are approximate.", "A shell's centre is the mean energy of the middle 80% of its filled states, over all its element's atoms, and its marks are the means around their 10% and 90% points. Its count includes its share of the bonds, so a formally empty shell has one too.", "Energies are from the Fermi level, and states are counted down to −12 eV, or −17 for Y 4d. A shell may have gaps between its marks, so its centre is a mean and needn't be a level. Weight in a distant band can pull a mark far out, and the centre too.", "Densities of states are of both spins, and are converged to about 5%, except beside narrow peaks and in dips. Those at the Fermi level are averaged over about 0.1 eV, so beside a steep edge they take in its tail.", "The rest of the states lies in shells that aren't named, such as most elements' outer s, or in no orbital, as between the atoms. Most metals' empty p shells aren't projected on, so their neighbours' counts and shares take in part of that weight.", "The d shell of Y is wide enough to take in part of the neighbours' states, so its weight in the filled states and at the Fermi level can be too high.", "These states are calculated without spin–orbit coupling, which would split Pt 5d."], "values": {"filled_shells": {"Y 4d": {"electrons_per_atom": 2.0, "centre_eV": -2.8, "lower_mark_eV": -5.0, "upper_mark_eV": -0.7}, "Rh 4d": {"electrons_per_atom": 8.3, "centre_eV": -2.62, "lower_mark_eV": -4.7, "upper_mark_eV": -0.8}, "Pt 5d": {"electrons_per_atom": 8.9, "centre_eV": -3.92, "lower_mark_eV": -5.3, "upper_mark_eV": -1.4}}, "states_at_the_fermi_level_per_eV_per_atom": 0.65, "mean_states_per_eV_per_atom_in_ranges_from_the_fermi_level": {"−1.5 to 0 eV": 0.98, "−0.3 to 0 eV": 0.53, "0 to 0.3 eV": 0.73, "0 to 1.5 eV": 0.64}, "shares_at_the_fermi_level_percent": {"Rh 4d": 50, "Y 4d": 26, "Pt 5d": 10, "the rest": 13}, "states_at_the_fermi_level_per_eV_per_atom_of_its_element": {"Y 4d": 0.51, "Rh 4d": 0.65, "Pt 5d": 0.41}}, "structure": {"cell": {"a": 5.322, "c": 13.072}, "sites": [["Y", "6c", 0, 0, 0.3758], ["Rh", "9d", 0.5, 0, 0.5], ["Pt", "3a", 0, 0, 0]], "relaxed_in": "r²SCAN", "starting_structure": "a calculated one from the Alexandria database"}, "ground_state": {"method": "r²SCAN", "program": "our DFT code", "energy_above_hull_meV_per_atom": 0, "magnetic_order": "none"}, "notes_on_the_results": {"notes": ["Within 1.5 eV of the Fermi level the density of states, per eV and atom and averaged over about 0.1 eV, is highest (1.68) at −1.25 eV. Within 1.5 eV of the Fermi level it is lowest (0.48) at +1.30 eV."]}, "run_times": {"this_property": ["Our DFT code, r²SCAN single point with density of states (6 atoms, 8×8×8 k-mesh, 15×15×15 k-mesh for the density of states): 14 s on 16 vCPUs (AMD EPYC)."]}}